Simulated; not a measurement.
{"formula": "CrCo5", "space_group": "Cm", "property": "Bader charges", "method": {"name": "r²SCAN, with Bader's analysis of the density", "program": "our DFT code", "known_error": "In our tests on over 100 crystals, our DFT code's and VASP's mean charges of an element differed by 0.01 e in the median, and by about 0.3 e at most, in perchlorates, where our DFT code's match a calculation with all the electrons."}, "notes": ["Sites are numbered by element in the order of the structure's list, and are given only where an element's atoms differ by 0.05 e or more.", "A Bader charge is not an oxidation state: in a salt it's usually smaller, and in an alloy it also counts how the atoms share the space.", "Our own script averages the atoms' charges, and gives any maximum of the density on a bond between two like atoms of a non-metal or metalloid to those atoms.", "Electrons between the atoms, as in an electride, count as an atom's unless the density has a maximum there.", "The remaining notes are on the crystal's structure and ground state.", "r²SCAN puts the magnetic metals Cr, Fe and Co too low in energy beside many of their compounds, so one that has been made can seem unstable, most of all where that element is among its competing phases.", "r²SCAN can give a metal moments that are too large, or that the real one lacks, and can choose the wrong order."], "values": {"mean_charges_e": {"Cr": 0.61, "Co": -0.12}, "charges_of_unlike_sites_e": {"Co1": -0.04, "Co2": -0.13, "Co3": -0.11, "Co4": -0.13, "Co5": -0.2}, "mean_basin_volumes_Å3": {"Cr": 10.1, "Co": 11.1}}, "structure": {"cell": {"a": 9.075, "b": 2.524, "c": 5.9, "beta": 104.65}, "sites": [["Cr", "2a", 0, 0, 0], ["Co", "2a", 0.0524, 0, 0.6053], ["Co", "2a", 0.3297, 0, 0.6619], ["Co", "2a", 0.3842, 0, 0.2775], ["Co", "2a", 0.6659, 0, 0.3358], ["Co", "2a", 0.7216, 0, 0.9382]], "relaxed_in": "r²SCAN", "starting_structure": "a calculated one from the Alexandria database"}, "ground_state": {"method": "r²SCAN", "program": "our DFT code", "energy_above_hull_meV_per_atom": 175, "magnetic_order": "ferrimagnetic"}, "notes_on_the_results": {"notes": ["The remaining notes are on the crystal's structure and ground state.", "Another structure of this formula, one from Alexandria in space group Amm2, lies 9 meV per atom below the crystal."]}, "run_times": {"this_property": ["Our DFT code, r²SCAN single point with Bader charges (6 atoms, 1,600 k-points, spin-polarised): 86 s on 16 vCPUs (Intel Xeon)."]}}